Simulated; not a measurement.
{"formula": "CuMn4GaSe8", "space_group": "F-43m", "property": "plasma frequency and Fermi velocity", "method": {"name": "r²SCAN", "program": "The DFT code and BoltzTraP2 26.3.1", "known_error": "In our tests on 28 metals, its plasma frequencies missed the measured ones by 13% in the median and were mostly too high, most of all in the magnets Fe and FeSn, at 1.7 and 2.6 times the measured."}, "notes": ["BoltzTraP2 interpolated the bands from 35 irreducible k-points. The sums over the Fermi surface are at 300 K, without spin–orbit coupling. The plasma frequency is Drude's, unscreened. All electrons are taken to have one mean free path λ, which isn't calculated. Correlations that make electrons heavier are left out.", "These are the figures of the magnetic order that is given, and can change much with that order.", "The remaining notes are on the crystal's structure and ground state.", "Without a U, r²SCAN can turn an insulating sulfide or selenide with moments into a metal, as r²SCAN did GaV₄S₈ in our tests, though most such metals had no gap in HSE06 either.", "r²SCAN can give a metal moments that are too large, or that the real one lacks, and can choose the wrong order."], "caution": "The crystal's structure or ground state is in some doubt; see the notes after the results.", "values": {"plasma_frequency_eV": 2.43, "rms_fermi_velocity_1e5_m_per_s": 3.61, "resistivity_times_mean_free_path_1e-16_ohm_m2": 31.8, "spin_polarisation_of_current_percent": 94}, "structure": {"cell": {"a": 10.613}, "sites": [["Cu", "4a", 0, 0, 0], ["Mn", "16e", 0.6293, 0.6293, 0.6293], ["Ga", "4c", 0.25, 0.25, 0.25], ["Se", "16e", 0.3826, 0.3826, 0.3826], ["Se", "16e", 0.8701, 0.8701, 0.8701]], "relaxed_in": "r²SCAN", "starting_structure": "a calculated one, made by putting other elements into a structure from the Materials Project or the Crystallography Open Database and relaxing it with the learned potential PET-OMat"}, "ground_state": {"method": "r²SCAN", "program": "dft", "energy_above_hull_meV_per_atom": 20, "magnetic_order": "ferromagnetic"}, "notes_on_the_results": {"notes": ["The mean plasma frequency is 2.39 eV for the majority spin and 0.44 eV for the minority spin, which add in squares. In these sums the two spins have 0.36 and 0.01 states per eV and atom, with root-mean-square velocities of 3.58 and 4.73 × 10⁵ m/s. With one relaxation time, the current's spin polarisation is 94%, in favour of the majority spin.", "The remaining notes are on the crystal's structure and ground state.", "The Mn ions lie on a symmetry axis and, by a rough count from the net moment, may have their d level partly filled, and no run started from a Jahn–Teller distortion that alternates from ion to ion. So r²SCAN could have missed a gap that needs such a distortion, or an order of the orbitals or charges."]}, "run_times": {"this_property": ["r²SCAN single point with band energies, 3 runs (14 atoms, 7×7×7 k-mesh, spin-polarised): from 20 s (bands at 16 k-points) to 4.2 min (bands at 320 k-points) on 16 vCPUs, summing to 5.1 min.", "BoltzTraP2, band interpolation and Boltzmann transport, 2 runs (14 atoms, 11 bands): 5 s (35 irreducible k-points) and 6 s (16 irreducible k-points) on 4 vCPUs (Intel Xeon).", "Together these used 82 vCPU-minutes."]}}